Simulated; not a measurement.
{"material": "amorphous SiO₂/largely crystalline HfO₂ with an oxide layer of 75% Ta and 25% Ce", "family": "dipole layers between amorphous silica and largely crystalline hafnia", "design": {"dopant": "Ce", "codopant": "Ta", "share": 75}, "added_cations_1e14_per_cm2": {"Ce": 1.81, "Ta": 5.44}, "method": "Learned potentials made this structure. NEP89 quenched the two films, and PET-MAD relaxed them, and then, with every mass set to 25 u, melted the middle of the stack at 5000 K, held it at 3200 K for 4.5 ps, cooled it to 1400 K in 9 ps and then to 100 K, and relaxed it. r²SCAN at 500 eV (PAW, Γ point, dipole correction) then relaxed it for up to 12 steps, towards 0.12 eV/Å. Atoms tagged 0 stayed where the potentials put them, and those tagged 2 moved as one body. The undoped stacks' and crystalline oxides' values were calculated beforehand in the DFT code, with the same PAW files. A threshold shift is the vacuum step of a blank, which is the same stack with a layer of HfO₂, less this stack's.", "check_against_measurements": "This method missed its check: for six elements, differences between mean shifts were 0.32 V off, where 0.25 was allowed and predicting no change gives 0.44. That supports a large change's direction, and not its size. The other quantities are unchecked. No measured shift was compared for Ce.", "limits": "There is no silicon channel, gate metal or fixed charge, and the layer was put at the interface by hand. The potentials have no explicit long-range electrostatics. PET-MAD's energies favour large dipoles more than r²SCAN's do, so it probably exaggerates differences between layers. The slab's free faces can set its gap. The melt's height is fixed by an assumed volume for each oxide, which the added thickness mostly repeats.", "note": "This is one small glass. Its step scatters from glass to glass by 0.6 to 1.2 V, depending on the layer, so only the mean of many is a prediction. A state's shares are as the DFT code divides it among the atoms, and another division would give other shares.", "zero_of_the_shifts": "The blank only adds HfO₂ to HfO₂, which should shift nothing, yet its vacuum step lies 0.26 ± 0.05 V from that of the stack with no layer, for an unknown cause. So the zero of these shifts is unsure by about that much, and those from the blank were mostly more negative than the measured ones.", "threshold_shift_of_all_cells_V": {"mean": -0.377, "standard_error": 0.063, "cells": 125, "mean_from_the_stack_with_no_layer": -0.113}, "r2SCAN": {"vacuum_step_hafnia_less_silica_eV": -0.68, "slab_gap_eV": 0.476, "highest_filled_state_shares": {"O": 0.96, "Si": 0.0, "Hf": 0.04, "Ta": 0.0, "Ce": 0.0}, "lowest_empty_state_shares": {"O": 0.04, "Si": 0.0, "Hf": 0.0, "Ta": 0.0, "Ce": 0.96}, "threshold_shift_V": -0.068, "largest_force_left_eV_per_angstrom": 0.117, "dopants": {"Ce": {"effective_coordination_number": 5.12, "oxygen_bond_angstrom": 2.252, "share_of_its_oxygens_on_Si": 0.25, "share_of_its_oxygens_on_Hf": 0.75}, "Ta": {"effective_coordination_number": 5.12, "oxygen_bond_angstrom": 1.942, "share_of_its_oxygens_on_Si": 0.28, "share_of_its_oxygens_on_Hf": 0.44}}, "Si_O_Si_bridges": 41, "oxygens_on_one_Si": 14, "O_O_bonds": 0}, "structure_from_the_learned_potentials": {"cell_angstrom": [10.5, 10.5, 29.0], "elements": "O Si Si O Si Si O O O O O O O O Si Si O Si O O Si O Si O O O O O O O O O Si Si Si Si O Si O O O O O O O O O Si Si Si O O Si O Si Si Si O O Si O Si O O O O O O O O Si O O O O Hf O Hf Hf O O Hf O O Hf O O O O O O O O O Hf O O O O Hf Hf O Hf Hf Hf O O Hf O Hf O O Hf Hf Hf O Hf O Hf Hf O Hf O O O O O O O O O O O O Hf O O Hf O O Hf Hf O O Ta Ta O Ce O Ce O O O O O O Ta O O O O O O Ta O Ta Ta O O O O", "tags": "001111010100100111101010100001111000001110011111100001000101111000001001212112212111211222221112121212211222212222211212111111122121111222211212111111111111111111111111111", "positions_angstrom": [[3.792, 8.636, 7.397], [7.759, 6.128, 5.664], [9.762, 1.072, 9.131], [6.376, 8.319, 14.683], [10.387, 8.749, 8.607], [1.48, 10.077, 10.546], [2.529, 9.743, 5.468], [4.043, 5.256, 9.588], [0.84, 8.974, 7.271], [9.602, 7.343, 8.74], [9.82, 1.981, 7.8], [0.315, 0.647, 5.78], [0.864, 8.735, 9.904], [5.934, 2.507, 5.374], [5.158, 8.145, 8.138], [4.395, 1.831, 13.828], [8.859, 2.022, 10.083], [3.163, 1.119, 8.883], [3.224, 1.755, 12.695], [5.305, 6.587, 7.756], [0.682, 9.374, 13.491], [7.894, 6.068, 7.275], [4.349, 5.291, 11.175], [7.062, 10.428, 5.328], [6.585, 2.972, 9.532], [6.581, 5.103, 5.216], [7.075, 1.338, 7.526], [5.059, 8.904, 5.091], [7.426, 7.683, 5.255], [7.761, 9.267, 11.062], [5.37, 8.446, 9.708], [6.111, 0.452, 9.996], [8.066, 3.438, 10.062], [0.003, 4.905, 5.803], [1.467, 10.311, 6.553], [2.9, 5.617, 5.597], [6.392, 8.9, 7.396], [5.436, 4.038, 5.681], [3.383, 4.149, 11.795], [4.034, 6.628, 12.032], [0.6, 0.846, 10.02], [0.161, 3.307, 5.65], [8.515, 2.015, 5.477], [8.398, 4.052, 11.594], [7.216, 0.184, 14.323], [1.353, 9.99, 12.147], [2.892, 2.352, 9.964], [7.203, 1.744, 13.834], [6.106, 1.549, 8.813], [7.073, 1.446, 5.907], [10.377, 5.223, 7.402], [4.625, 1.343, 8.105], [3.629, 8.592, 5.761], [8.681, 4.721, 9.284], [6.535, 8.962, 5.757], [9.963, 1.967, 6.18], [4.356, 5.309, 8.021], [1.002, 2.876, 11.925], [9.2, 5.596, 5.082], [2.611, 2.755, 11.546], [2.971, 10.342, 9.92], [6.178, 9.483, 10.7], [9.373, 10.042, 8.683], [1.372, 5.433, 5.129], [4.016, 4.548, 5.01], [2.956, 5.472, 7.223], [5.168, 4.098, 7.297], [2.117, 0.875, 7.626], [1.109, 7.81, 13.56], [3.246, 7.139, 5.189], [9.157, 5.873, 8.255], [5.812, 1.903, 12.996], [4.306, 7.406, 23.99], [4.365, 3.187, 14.733], [0.809, 10.22, 23.945], [5.939, 9.775, 15.931], [4.347, 8.893, 20.32], [0.808, 3.6, 22.455], [4.309, 8.852, 22.468], [0.896, 8.903, 20.272], [6.06, 5.015, 21.973], [0.489, 2.36, 18.55], [5.136, 6.528, 19.058], [4.698, 3.789, 17.314], [4.308, 3.6, 22.457], [10.287, 5.195, 15.959], [9.091, 1.428, 19.289], [6.06, 10.265, 21.983], [0.807, 4.966, 23.93], [7.806, 10.22, 23.944], [7.81, 4.967, 23.93], [2.558, 5.014, 21.974], [7.901, 3.769, 20.296], [7.04, 2.719, 15.143], [2.735, 10.125, 19.916], [7.806, 2.162, 23.986], [3.956, 8.721, 15.855], [7.806, 7.407, 23.989], [4.349, 0.554, 14.887], [6.057, 6.262, 23.56], [6.277, 8.001, 19.667], [4.306, 2.16, 23.988], [0.808, 8.854, 22.47], [9.654, 10.111, 19.89], [7.817, 2.791, 18.61], [2.559, 2.486, 22.173], [9.558, 7.739, 22.178], [7.808, 8.853, 22.469], [9.557, 10.266, 21.988], [4.208, 7.269, 17.537], [6.057, 7.739, 22.177], [2.557, 10.266, 21.986], [9.557, 6.261, 23.56], [9.556, 1.019, 23.569], [2.558, 6.262, 23.56], [0.716, 7.559, 16.291], [9.215, 5.345, 19.919], [0.808, 2.162, 23.985], [0.92, 7.778, 18.302], [6.057, 1.015, 23.567], [4.996, 6.097, 16.118], [2.292, 4.895, 19.74], [7.859, 6.666, 19.597], [0.301, 5.132, 13.341], [0.706, 3.741, 20.306], [9.56, 9.459, 13.686], [4.031, 3.885, 20.162], [9.557, 2.487, 22.175], [4.312, 10.218, 23.942], [2.551, 6.374, 18.271], [4.309, 4.966, 23.93], [7.324, 4.351, 16.881], [7.895, 9.192, 20.312], [0.994, 0.964, 17.022], [7.59, 9.014, 13.032], [9.559, 5.014, 21.973], [6.056, 2.487, 22.174], [7.806, 3.601, 22.456], [2.558, 7.74, 22.178], [3.714, 1.073, 17.471], [2.672, 10.408, 16.314], [2.558, 1.017, 23.568], [2.266, 3.34, 18.359], [0.808, 7.406, 23.989], [4.206, 2.475, 18.781], [10.005, 3.429, 12.988], [9.531, 4.099, 18.238], [9.6, 0.007, 16.164], [5.895, 5.328, 13.996], [4.405, 7.255, 14.017], [1.276, 10.154, 14.79], [5.636, 9.262, 12.235], [8.449, 4.544, 14.108], [5.748, 8.728, 17.785], [2.518, 9.105, 18.019], [3.815, 1.233, 20.109], [0.932, 6.346, 14.79], [2.692, 5.975, 14.874], [8.55, 2.003, 13.01], [10.276, 2.82, 14.715], [5.963, 5.048, 11.345], [9.959, 9.224, 18.07], [0.469, 6.28, 19.571], [5.584, 4.238, 15.813], [6.037, 2.034, 18.694], [7.268, 5.299, 12.735], [8.998, 3.869, 15.954], [7.689, 10.249, 16.802], [7.87, 7.005, 12.697], [1.019, 0.868, 19.727], [9.149, 2.179, 16.899]]}, "structure_after_r2SCAN": {"cell_angstrom": [10.5, 10.5, 29.0], "elements": "O Si Si O Si Si O O O O O O O O Si Si O Si O O Si O Si O O O O O O O O O Si Si Si Si O Si O O O O O O O O O Si Si Si O O Si O Si Si Si O O Si O Si O O O O O O O O Si O O O O Hf O Hf Hf O O Hf O O Hf O O O O O O O O O Hf O O O O Hf Hf O Hf Hf Hf O O Hf O Hf O O Hf Hf Hf O Hf O Hf Hf O Hf O O O O O O O O O O O O Hf O O Hf O O Hf Hf O O Ta Ta O Ce O Ce O O O O O O Ta O O O O O O Ta O Ta Ta O O O O", "tags": "001111010100100111101010100001111000001110011111100001000101111000001001212112212111211222221112121212211222212222211212111111122121111222211212111111111111111111111111111", "positions_angstrom": [[3.792, 8.636, 7.397], [7.759, 6.128, 5.664], [9.764, 1.044, 9.107], [6.465, 8.236, 14.608], [10.383, 8.735, 8.593], [1.508, 10.057, 10.474], [2.529, 9.743, 5.468], [4.039, 5.195, 9.572], [0.84, 8.974, 7.271], [9.592, 7.339, 8.743], [9.82, 1.981, 7.8], [0.315, 0.647, 5.78], [0.876, 8.708, 9.872], [5.934, 2.507, 5.374], [5.158, 8.145, 8.138], [4.487, 1.724, 13.707], [8.856, 1.974, 10.064], [3.177, 1.106, 8.858], [3.31, 1.628, 12.586], [5.305, 6.587, 7.756], [0.719, 9.286, 13.354], [7.894, 6.068, 7.275], [4.429, 5.214, 11.133], [7.062, 10.428, 5.328], [6.589, 2.945, 9.524], [6.581, 5.103, 5.216], [7.075, 1.338, 7.526], [5.059, 8.904, 5.091], [7.426, 7.683, 5.255], [7.738, 9.247, 11.005], [5.346, 8.42, 9.708], [6.079, 0.427, 9.989], [8.078, 3.401, 10.024], [0.003, 4.905, 5.803], [1.467, 10.311, 6.553], [2.9, 5.617, 5.597], [6.392, 8.9, 7.396], [5.436, 4.038, 5.681], [3.521, 4.053, 11.793], [4.088, 6.569, 11.949], [0.622, 0.821, 9.954], [0.161, 3.307, 5.65], [8.515, 2.015, 5.477], [8.438, 3.961, 11.556], [7.312, 0.102, 14.261], [1.375, 9.998, 12.066], [2.928, 2.337, 9.919], [7.273, 1.657, 13.748], [6.1, 1.529, 8.81], [7.073, 1.446, 5.907], [10.377, 5.223, 7.402], [4.625, 1.343, 8.105], [3.629, 8.592, 5.761], [8.68, 4.701, 9.265], [6.535, 8.962, 5.757], [9.963, 1.967, 6.18], [4.356, 5.309, 8.021], [1.102, 2.817, 11.863], [9.2, 5.596, 5.082], [2.703, 2.694, 11.507], [3.002, 10.314, 9.872], [6.146, 9.458, 10.691], [9.362, 10.02, 8.664], [1.372, 5.433, 5.129], [4.016, 4.548, 5.01], [2.956, 5.472, 7.223], [5.168, 4.098, 7.297], [2.117, 0.875, 7.626], [1.16, 7.733, 13.335], [3.246, 7.139, 5.189], [9.157, 5.873, 8.255], [5.903, 1.75, 12.863], [4.324, 7.217, 23.732], [4.428, 3.107, 14.561], [0.827, 10.031, 23.688], [5.98, 9.697, 15.844], [4.335, 8.696, 20.067], [0.826, 3.411, 22.198], [4.327, 8.663, 22.21], [0.926, 8.726, 20.004], [6.078, 4.826, 21.716], [0.546, 2.199, 18.377], [5.209, 6.356, 18.826], [4.756, 3.655, 17.153], [4.325, 3.41, 22.2], [10.416, 5.176, 15.837], [9.138, 1.237, 18.982], [6.078, 10.076, 21.726], [0.825, 4.777, 23.672], [7.824, 10.031, 23.687], [7.828, 4.778, 23.673], [2.576, 4.825, 21.717], [7.932, 3.566, 20.015], [7.016, 2.644, 15.014], [2.797, 9.999, 19.675], [7.823, 1.973, 23.728], [4.006, 8.606, 15.649], [7.823, 7.218, 23.731], [4.438, 0.467, 14.788], [6.075, 6.073, 23.302], [6.303, 7.834, 19.498], [4.324, 1.971, 23.731], [0.826, 8.665, 22.213], [9.675, 9.943, 19.652], [7.825, 2.592, 18.336], [2.576, 2.296, 21.915], [9.576, 7.55, 21.921], [7.826, 8.664, 22.211], [9.574, 10.077, 21.731], [4.234, 7.162, 17.392], [6.075, 7.55, 21.92], [2.575, 10.077, 21.728], [9.575, 6.072, 23.303], [9.574, 0.83, 23.312], [2.575, 6.073, 23.302], [0.826, 7.547, 16.048], [9.226, 5.165, 19.687], [0.826, 1.973, 23.727], [0.949, 7.619, 18.1], [6.075, 0.826, 23.309], [5.032, 6.012, 15.964], [2.32, 4.731, 19.509], [7.89, 6.495, 19.412], [0.306, 5.116, 13.149], [0.722, 3.57, 20.05], [9.602, 9.357, 13.579], [4.066, 3.733, 19.931], [9.575, 2.298, 21.917], [4.33, 10.029, 23.684], [2.59, 6.232, 18.093], [4.327, 4.777, 23.673], [7.38, 4.268, 16.724], [7.932, 9.02, 20.051], [0.992, 0.78, 16.858], [7.647, 8.941, 12.96], [9.576, 4.825, 21.715], [6.074, 2.298, 21.916], [7.824, 3.412, 22.198], [2.576, 7.551, 21.92], [3.677, 0.882, 17.354], [2.694, 10.238, 16.139], [2.576, 0.828, 23.31], [2.325, 3.169, 18.142], [0.826, 7.217, 23.732], [4.254, 2.31, 18.597], [10.097, 3.367, 12.897], [9.58, 3.93, 17.975], [9.616, -0.115, 16.019], [5.954, 5.279, 13.87], [4.512, 7.192, 13.912], [1.308, 10.064, 14.642], [5.632, 9.183, 12.226], [8.513, 4.484, 14.04], [5.761, 8.628, 17.628], [2.569, 8.925, 17.805], [3.916, 1.077, 19.954], [1.015, 6.285, 14.596], [2.779, 5.912, 14.648], [8.668, 1.913, 13.004], [10.462, 2.855, 14.618], [6.048, 5.025, 11.255], [9.973, 9.046, 17.828], [0.474, 6.085, 19.306], [5.637, 4.144, 15.666], [6.066, 1.802, 18.397], [7.362, 5.251, 12.657], [9.125, 3.837, 15.861], [7.711, 10.197, 16.726], [7.954, 6.96, 12.606], [1.057, 0.709, 19.541], [9.146, 2.044, 16.612]]}, "run_times": ["melt and quench of 2 cells with the learned potential PET-MAD, 64 runs (171 atoms): 2,213 to 5,624 s each on 4 vCPUs (AMD EPYC, Intel Xeon).", "r²SCAN relaxation, 128 runs (171 atoms): 453 to 12,162 s each on 16 vCPUs (AMD EPYC, Intel Xeon).", "HSE06 single point, 4 runs (171 atoms): 829 to 1,451 s each on 16 vCPUs (Intel Xeon)."]}